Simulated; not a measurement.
{"formula": "Cs3Pb2PaS6", "space_group": "C2/m", "property": "relaxed structure and formation energy", "method": {"name": "r²SCAN+rVV10", "program": "dft", "known_error": "On compounds of Pa to Cm in our tests, with or without rVV10, it missed over 50 measured formation enthalpies by 0.07 to 0.08 eV per atom and 147 volumes by 2.2% on average. Its competing phases and elements may have used any of our builds. Put on one zero, their energies agreed within 0.13 meV per atom in nine of ten, but about one magnetic run in fifty ended in another state."}, "notes": ["A learned potential took the relaxation's first steps, and DFT finished it. No distortion of lower symmetry was looked for, except any that an order of spins or orbitals brings, so the crystal may be unstable against one.", "The values with spin–orbit coupling rest on a further run, with no atom moved. All the others leave it out. With Pa to Cm we haven't tested the coupling's effect on the formation energy against measurement, and it can differ much between functionals and between programs.", "The hull is built from a list of measured and predicted phases of these elements, in the same method. Most of those were relaxed by a learned potential and then loosely by DFT, which in a few left the potential's cell as it was.", "In our tests the cohesive energies of Th to Cm missed by up to 1 eV per atom.", "Without spin–orbit coupling, which lowers free atoms of Tl, Pb, Bi and Po, the cohesive energy is too high.", "A label such as Cs1 counts that element's sites, in the structure's order.", "The formation energy is relative to bcc Cs, fcc Pb, tetragonal Pa and orthorhombic S₈.", "Our list of phases has no other structure of this formula, so none was compared.", "Few compounds of Pa have been made, so a missing competing phase is likelier than usual.", "Protactinium has no stable isotope, so this crystal is radioactive.", "Without spin–orbit coupling, the gap in r²SCAN+rVV10 of a compound of Pb, Bi or Po can be far wider than the real one, as it is in PbTe and Bi₂Te₃.", "With spin–orbit coupling a gap in r²SCAN+rVV10 is usually too narrow, so it needn't be nearer the real one than the gap without."], "structure": {"cell": {"a": 7.384, "b": 12.72, "c": 8.26, "beta": 106.97}, "sites": [["Cs", "2a", 0, 0, 0], ["Cs", "4g", 0, 0.3211, 0], ["Pb", "4h", 0, 0.1654, 0.5], ["Pa", "2d", 0, 0.5, 0.5], ["S", "4i", 0.2649, 0, 0.6933], ["S", "8j", 0.2125, 0.3491, 0.6867]], "relaxed_in": "r²SCAN+rVV10", "before_relaxation": {"source": "a calculated one from the Alexandria database", "space_group": "C2/m", "cell": {"a": 7.482, "b": 12.918, "c": 8.33, "beta": 107.22}, "sites": [["Cs", "2a", 0, 0, 0], ["Cs", "4g", 0, 0.3238, 0], ["Pb", "4h", 0, 0.1657, 0.5], ["Pa", "2d", 0, 0.5, 0.5], ["S", "4i", 0.2655, 0, 0.6902], ["S", "8j", 0.2114, 0.3502, 0.6859]]}}, "values": {"formation_energy_eV_per_atom": -1.419, "energy_above_hull_meV_per_atom": 0, "cohesive_energy_eV_per_atom": 4.24, "band_gap_eV": 1.86, "gap_is_direct": false, "least_direct_gap_eV": 1.9, "density_g_per_cm3": 5.53, "volume_Å3_per_atom": 30.91, "magnetic_order": "none", "formation_energy_with_spin_orbit_eV_per_atom": -1.382, "band_gap_with_spin_orbit_eV": 1.71, "least_direct_gap_with_spin_orbit_eV": 1.76, "dimensions_of_bonding": 3, "is_polar": false, "nearest_neighbours_Å": {"Pa–S": 2.67, "Pb–S": 2.97, "Cs–S": 3.41}, "neighbours": {"Cs1": "6 S (4 at 3.42 and 2 at 3.62 Å)", "Cs2": "6 S (2 at 3.41, 2 at 3.47 and 2 at 3.56 Å)", "Pb": "6 S (2 at 2.97, 2 at 2.98 and 2 at 3.00 Å) [PbS₆ octahedron, angles 77 to 98°]", "Pa": "6 S (4 at 2.67 and 2 at 2.68 Å) [PaS₆ octahedron]", "S1": "1 Pa at 2.68 Å, 2 Pb at 3.00 Å and 3 Cs (2 at 3.47 and 1 at 3.62 Å)", "S2": "1 Pa at 2.67 Å, 2 Pb at 2.97 and 2.98 Å and 3 Cs (1 at 3.41, 1 at 3.42 and 1 at 3.56 Å)"}, "lowest_mixture_of_other_formulas": [{"formula": "Cs3PaS4", "space_group": "Cmmm", "share_of_atoms": 0.667, "formation_energy_eV_per_atom": -1.668, "structure_is_from": "Alexandria"}, {"formula": "PbS", "space_group": "Fm-3m", "share_of_atoms": 0.333, "formation_energy_eV_per_atom": -0.671}], "energy_above_that_mixture_meV_per_atom": -84}, "notes_on_the_results": {"notes": ["Through its 6 S, Pb shares edges with 3 Pb and 3 Pa. Through its 6 S, Pa shares edges with 6 Pb. That count leaves out Cs.", "The relaxed crystal is itself among the listed phases, one from Alexandria.", "No moments survive from a start with parallel spins.", "The band gap is indirect, from the zone-boundary point k = (0, 0, 0.5) to the zone-boundary point k = (0.5, 0.5, 0). The least direct gap lies at the zone-boundary point k = (0, 0, 0.5). Here k is in the reciprocal axes of the conventional cell."]}, "run_times": {"relaxation_and_ground_state": ["The learned potential PET-MAD, first guess at the structure, which DFT may not use (12 atoms): 13 s on 4 vCPUs (AMD EPYC).", "r²SCAN+rVV10 single point, 2 runs (12 atoms, 3×3×3 k-mesh): 14 s and 23 s (spin-polarised) on 4 vCPUs (Intel Xeon).", "r²SCAN+rVV10 relaxation, 2 runs (12 atoms): 13 s (3×3×3 k-mesh, 6 steps) and 22 s (5×5×5 k-mesh, 2 steps) on 16 vCPUs (Intel Xeon).", "r²SCAN+rVV10 single point with band energies, 2 runs (12 atoms, 3×3×3 k-mesh): 10 s (bands at 45 k-points) and 25 s (bands at 77 k-points) on 16 vCPUs (Intel Xeon).", "r²SCAN+rVV10 single point with band energies (12 atoms, 3×3×3 k-mesh, bands at 10 k-points): 16 s on 4 vCPUs (Intel Xeon).", "r²SCAN+rVV10+SOC single point with band energies, 2 runs (12 atoms, 3×3×3 k-mesh): 9 s (bands at 9 k-points) and 17 s (with a search for the band edges over many further k-points) on 16 vCPUs.", "Together these used 30 vCPU-minutes."]}}